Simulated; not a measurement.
{"formula": "C16H8Ag2F6N2O4", "space_group": "C2/c", "property": "orbital make-up of the electronic states", "method": {"name": "r²SCAN+rVV10, with Löwdin's projections of the states", "program": "our DFT code", "known_error": "In our tests on 61 crystals, our DFT code and VASP agreed within 0.05 eV on a centre and 1 point on a share nine times in ten, but another choice of orbitals often changes a share by 10 to 60% of itself, and typically moves a centre by 0.1 eV, or by 0.3 for an early metal's d and 0.7 for a metal's p."}, "notes": ["Our DFT code projects the states on free atoms' orbitals, made orthogonal by Löwdin's method, and our own script averages over energy, so counts and shares are approximate.", "A shell's centre is the mean energy of the middle 80% of its filled states, over all its element's atoms, and its marks are the means around their 10% and 90% points. Its count includes its share of the bonds, so a formally empty shell has one too.", "Energies are from the valence-band top, and states are counted down to −12 eV. A shell may have gaps between its marks, so its centre is a mean and needn't be a level. Weight in a distant band can pull a mark far out, and the centre too.", "The shares of the highest filled and the lowest empty state are means over any states that are degenerate with them. Those within 0.3 eV can differ, since a flatter band nearby can outweigh that state.", "The rest of the states lies in shells that aren't named, such as most elements' outer s, or in no orbital, as between the atoms. Most metals' empty p shells aren't projected on, so their neighbours' counts and shares take in part of that weight.", "The remaining notes are on the crystal's structure and ground state.", "r²SCAN+rVV10 puts Cu's and Ag's filled d levels too high, so such a compound's gap is typically 0.6 to 1.1 eV too narrow, and can close."], "caution": "Some of these results are doubtful; see the notes after them.", "structure": {"cell": {"a": 23.949, "b": 5.821, "c": 15.426, "beta": 130.68}, "sites": [["Ag", "8f", 0.1755, 0.2029, 0.1814], ["C", "8f", 0.0102, 0.3072, 0.0587], ["C", "8f", 0.0175, 0.1085, 0.1183], ["C", "8f", 0.0424, 0.0231, 0.3994], ["C", "8f", 0.0604, 0.4192, 0.5186], ["C", "8f", 0.1121, 0.1316, 0.4765], ["C", "8f", 0.1209, 0.3257, 0.5342], ["C", "8f", 0.151, 0.4096, 0.845], ["C", "8f", 0.1967, 0.2976, 0.8174], ["O", "8f", 0.1914, 0.0861, 0.8074], ["O", "8f", 0.2341, 0.4351, 0.8105], ["N", "8f", 0.0688, 0.3897, 0.0751], ["H", "8f", 0.0371, 0.1298, 0.8546], ["H", "8f", 0.0714, 0.0293, 0.1782], ["H", "8f", 0.1585, 0.0628, 0.488], ["H", "8f", 0.1738, 0.4119, 0.592], ["F", "8f", 0.0785, 0.3612, 0.7628], ["F", "8f", 0.1577, 0.3625, 0.3549], ["F", "8f", 0.1718, 0.3251, 0.9436]], "relaxed_in": "r²SCAN+rVV10", "starting_structure": "a measured one from the Crystallography Open Database"}, "values": {"filled_shells": {"Ag 4d": {"electrons_per_atom": 9.9, "centre_eV": -1.51, "lower_mark_eV": -3.2, "upper_mark_eV": -0.4}, "C 2p": {"electrons_per_atom": 2.4, "centre_eV": -5.59, "lower_mark_eV": -10.2, "upper_mark_eV": -1.5}, "O 2p": {"electrons_per_atom": 4.7, "centre_eV": -3.75, "lower_mark_eV": -7.3, "upper_mark_eV": -0.8}, "N 2p": {"electrons_per_atom": 3.5, "centre_eV": -5.14, "lower_mark_eV": -10.1, "upper_mark_eV": -1.1}, "H 1s": {"electrons_per_atom": 0.7, "centre_eV": -5.99, "lower_mark_eV": -10.0, "upper_mark_eV": -3.5}, "F 2p": {"electrons_per_atom": 5.1, "centre_eV": -6.33, "lower_mark_eV": -9.9, "upper_mark_eV": -4.6}}, "shares_within_0.3_eV_of_the_valence_band_top_percent": {"Ag 4d": 53, "O 2p": 21, "C 2p": 9, "N 2p": 8, "F 2p": 1, "the rest": 9}, "shares_within_0.3_eV_of_the_conduction_band_bottom_percent": {"C 2p": 57, "N 2p": 37, "Ag 4d": 3, "the rest": 2}, "shares_of_the_highest_filled_state_percent": {"Ag 4d": 49, "O 2p": 17, "C 2p": 12, "N 2p": 12, "H 1s": 1, "the rest": 10}, "shares_of_the_lowest_empty_state_percent": {"C 2p": 57, "N 2p": 37, "Ag 4d": 3, "the rest": 3}}, "ground_state": {"method": "r²SCAN+rVV10", "program": "our DFT code", "energy_above_hull_meV_per_atom": 271, "magnetic_order": "none"}, "notes_on_the_results": {"notes": ["What a shell has below the lowest energy that is counted, as in the 2s bands of N, O and F, is left out, so its count can be short. That limit may run through a band here, so the marks and centres of C 2p and N 2p may depend on it.", "The remaining notes are on the crystal's structure and ground state.", "Its volume ends 5% smaller than in the measured structure from which it began. The calculation leaves out thermal and zero-point expansion."]}, "run_times": {"this_property": ["Our DFT code, r²SCAN+rVV10 single point with density of states (76 atoms, 5×5×5 k-mesh, 10×10×10 k-mesh for the density of states): 9.0 min on 16 vCPUs (AMD EPYC)."]}}